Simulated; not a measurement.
{"formula": "Pr2SnS5", "space_group": "Pbam", "property": "lattice thermal conductivity", "of": {"temperature_K": 600}, "method": {"name": "the phonons' Boltzmann equation with three-phonon, four-phonon and isotope scattering, and wave-like tunnelling between branches, on forces from r²SCAN", "program": "Our DFT code, phono3py 4.13 and FourPhonon 1.3, with our own scripts for the force constants", "known_error": "In our test of r²SCAN near 300 K on 7 crystals with such strongly damped phonons, it was typically a factor of 1.4 from the measured value, and mostly too low."}, "notes": ["The conductivity is a mean over directions, for the perfect lattice as it is at 0 K, whether or not that survives to this temperature.", "The force constants were fitted to the forces in 86 randomly displaced supercells, without the long-range forces of Born charges, for which the crystal's gap in r²SCAN is too narrow.", "The strongest bonds set the cubic forces' share, which says little of a loosely held atom.", "The carriers' medians are weighted by the heat that each mode carries, and that of the free path needn't be the product of the other two. These medians follow whichever modes still carry the heat, so more scattering can raise them.", "The carriers' speed along a direction is only its part that way, and the figures that name no direction are of the mean.", "Branches are counted from the lowest at each wavevector.", "The phonons' mesh has 455 wavevectors, and a listed mode's share of the heat is that of all its equivalent wavevectors together. The modes nearest Γ also stand for the longer waves that the mesh misses, so their shares, and those of the lowest frequencies, depend on the mesh. The four-phonon rates are sampled at random, so the lifetime and share of a mode that is scattered mostly that way can be far off.", "Tunnelling between branches is in the conductivity, and is left out of the shares of the heat and of the medians.", "The 4f levels of Pr, which scatter phonons and hold heat in a real crystal, are left out.", "Wavevectors q are in the reciprocal axes of the conventional cell.", "Our tests of these vibrations against measurement had no crystal with a partly filled 4f shell in the core.", "The values leave out spin–orbit coupling.", "The remaining notes are on the crystal's structure and ground state.", "Pr is calculated as trivalent, with its 4f electrons held in the core, so their moment and levels are left out. Its PAW file is pslibrary's, regenerated with an added f projector that was set by agreement with VASP.", "The ground state's values with spin–orbit coupling are our DFT code's without it, plus the changes that VASP finds in r²SCAN, since our DFT code can't add it with our PAW files that hold 4f electrons in the core."], "caution": "Some of these results are doubtful; see the notes after them.", "values": {"conductivity_W_per_m_K": 1.1, "conductivity_by_axis_W_per_m_K": {"a": 0.74, "b": 1.0, "c": 1.5}, "isotopically_pure_conductivity_W_per_m_K": 1.1, "conductivity_in_100_nm_grains_W_per_m_K": 1.0, "conductivity_by_axis_within_one_100_nm_grain_W_per_m_K": {"a": 0.69, "b": 0.94, "c": 1.4}, "frequency_below_which_heat_is_carried_in_100_nm_grains_cm-1": {"50%": 70, "90%": 168}, "percent_of_heat_by_the_lowest_three_branches_in_100_nm_grains": 37, "lattice_thermal_diffusivity_mm2_per_s": 0.6, "isochoric_heat_capacity_MJ_per_m3_K": 1.81, "heat_carriers": {"median_free_path_nm": 3.9, "median_speed_km_per_s": 2.1, "median_lifetime_ps": 1.8, "percent_of_heat_capacity_that_carries_half_the_heat": 2.4}, "heat_carriers_along_the_best_direction": {"median_speed_km_per_s": 1.9, "median_lifetime_ps": 1.6, "percent_of_heat_capacity_that_carries_half_the_heat": 1.6}, "heat_carriers_along_the_worst_direction": {"median_speed_km_per_s": 1.6, "median_lifetime_ps": 2.2, "percent_of_heat_capacity_that_carries_half_the_heat": 0.77}, "frequency_below_which_heat_is_carried_cm-1": {"50%": 66, "90%": 157}, "percent_of_heat_by_frequency_cm-1": {"0 to 25": 15, "25 to 50": 22, "50 to 75": 21, "75 to 100": 12, "100 to 125": 13, "125 to 150": 7, "150 to 175": 2, "175 to 200": 1, "200 to 225": 2, "225 to 250": 2, "over 250": 4}, "percent_of_heat_by_branch": {"1": 11, "2": 18, "3": 12, "4": 8, "5": 6, "6": 4, "7 to 48": 41}, "modes_that_carry_the_most_heat": [{"branch": 2, "at": "q = (0, 0, 1/13)", "equivalent_wavevectors": 2, "frequency_cm-1": 21, "speed_km_per_s": 3.2, "lifetime_ps": 20, "percent_of_heat": 2.5}, {"branch": 2, "at": "q = (0, 1/5, 0)", "equivalent_wavevectors": 2, "frequency_cm-1": 20, "speed_km_per_s": 3.3, "lifetime_ps": 21, "percent_of_heat": 2.5}, {"branch": 2, "at": "q = (1/7, 1/5, 0)", "equivalent_wavevectors": 4, "frequency_cm-1": 27, "speed_km_per_s": 3.1, "lifetime_ps": 9.1, "percent_of_heat": 1.7}, {"branch": 2, "at": "q = (1/7, 0, 1/13)", "equivalent_wavevectors": 4, "frequency_cm-1": 23, "speed_km_per_s": 2.8, "lifetime_ps": 9.4, "percent_of_heat": 1.5}, {"branch": 1, "at": "q = (0, 0, 1/13)", "equivalent_wavevectors": 2, "frequency_cm-1": 20, "speed_km_per_s": 3.1, "lifetime_ps": 12, "percent_of_heat": 1.5}, {"branch": 4, "at": "q = (1/7, 0, 1/13)", "equivalent_wavevectors": 4, "frequency_cm-1": 47, "speed_km_per_s": 5.1, "lifetime_ps": 2.7, "percent_of_heat": 1.4}, {"branch": 4, "at": "q = (1/7, 1/5, 1/13)", "equivalent_wavevectors": 8, "frequency_cm-1": 53, "speed_km_per_s": 3.7, "lifetime_ps": 2.8, "percent_of_heat": 1.4}, {"branch": 4, "at": "q = (0, 1/5, 1/13)", "equivalent_wavevectors": 4, "frequency_cm-1": 50, "speed_km_per_s": 4.8, "lifetime_ps": 2.8, "percent_of_heat": 1.3}], "heat_capacity_weighted_anharmonic_linewidth_percent_of_frequency": 6.0, "cubic_forces_at_classical_thermal_displacements_percent_of_harmonic": 24, "four_phonon_percent_of_heat_carrying_phonons_scattering": 26, "tunnelling_percent_of_conductivity": 25}, "structure": {"cell": {"a": 7.935, "b": 11.381, "c": 3.97}, "sites": [["Pr", "4g", 0.0603, 0.3293, 0], ["Sn", "2b", 0, 0, 0.5], ["S", "2d", 0, 0.5, 0.5], ["S", "4g", 0.1811, 0.0776, 0], ["S", "4h", 0.1532, 0.8017, 0.5]], "relaxed_in": "r²SCAN", "starting_structure": "a measured one from the Crystallography Open Database"}, "ground_state": {"method": "r²SCAN", "program": "our DFT code", "energy_above_hull_meV_per_atom": 0, "magnetic_order_without_4f_moments": "none"}, "notes_on_the_results": {"notes": ["The conductivity would be 33% higher without four-phonon scattering, and 1% lower in the relaxation-time approximation.", "Our own correction for the longest sound waves, which phono3py's mesh samples poorly, gives 7% of the conductivity.", "The grains' walls are taken to scatter every phonon. The conductivity in grains includes 0.28 W/(m K) of tunnelling, which was calculated again with the walls' scattering added to the modes' widths. The values by axis within one grain include tunnelling.", "Tunnelling isn't calculated again for the mean values without four-phonon scattering and with one isotope of each element, but is held at 0.27 W/(m K).", "By the fitted force constants, the lowest optical mode at Γ is 37 cm⁻¹, moving the atoms mostly along a, with 83% of its kinetic energy on Pr and 17% on S; and the lowest mode of the waves that double the cell, at q = (0, 1/2, 0), is 18 cm⁻¹, moving the atoms mostly along a, with 66% of its kinetic energy on Pr, 22% on S and 12% on Sn. Under 40 cm⁻¹ the fit can be off by tens of cm⁻¹, and can hide a weak instability. A mode can be low because its atoms are heavy, so these shares needn't show which atom is held most loosely.", "At 600 K its phonons are strongly damped. Heat then also shifts their frequencies, which is left out, and can change the value by a third or more.", "A separate calculation of its harmonic spectrum, by frozen waves, found no imaginary mode at its own wavevectors.", "The remaining notes are on the crystal's structure and ground state.", "The ground state's band edges weren't searched for again with spin–orbit coupling, so its gap with that may be too wide.", "In r²SCAN, a gap as narrow as this crystal's is often half the real one, or less."]}, "run_times": {"this_property": ["Drawing of randomly displaced supercells: 2 s on 4 vCPUs (AMD EPYC).", "Our DFT code, r²SCAN single point, 90 runs: from 16 s (48 atoms, 18 k-points) to 95 s (80 atoms, 30 k-points) on 16 vCPUs, summing to 58 min.", "phono3py and FourPhonon, phonon Boltzmann transport with three-phonon scattering and randomly sampled four-phonon processes, after a fit of force constants to given forces (16 atoms, 455 three-phonon q-points): 2.6 min on 16 vCPUs (Intel Xeon).", "Together these used 16 vCPU-hours."]}}